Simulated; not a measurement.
{"material": "amorphous SiO₂/largely crystalline HfO₂ with an oxide layer of 50% Cs and 50% Hg", "family": "dipole layers between amorphous silica and largely crystalline hafnia", "design": {"dopant": "Hg", "codopant": "Cs", "share": 50}, "added_cations_1e14_per_cm2": {"Cs": 3.63, "Hg": 3.63}, "method": "Learned potentials made this structure. NEP89 quenched the two films, and PET-MAD relaxed them, and then, with every mass set to 25 u, melted the middle of the stack at 5000 K, held it at 3200 K for 4.5 ps, cooled it to 1400 K in 9 ps and then to 100 K, and relaxed it. r²SCAN at 500 eV (PAW, Γ point, dipole correction) then relaxed it for up to 12 steps, towards 0.12 eV/Å. Atoms tagged 0 stayed where the potentials put them, and those tagged 2 moved as one body. The undoped stacks' and crystalline oxides' values were calculated beforehand in the DFT code, with the same PAW files. A threshold shift is the vacuum step of a blank, which is the same stack with a layer of HfO₂, less this stack's.", "check_against_measurements": "This method missed its check: for six elements, differences between mean shifts were 0.32 V off, where 0.25 was allowed and predicting no change gives 0.44. That supports a large change's direction, and not its size. The other quantities are unchecked. No measured shift was compared for Cs. No measured shift was compared for Hg.", "limits": "There is no silicon channel, gate metal or fixed charge, and the layer was put at the interface by hand. The potentials have no explicit long-range electrostatics. PET-MAD's energies favour large dipoles more than r²SCAN's do, so it probably exaggerates differences between layers. The slab's free faces can set its gap. The melt's height is fixed by an assumed volume for each oxide, which the added thickness mostly repeats.", "note": "This is one small glass. Its step scatters from glass to glass by 0.6 to 1.2 V, depending on the layer, so only the mean of many is a prediction. A state's shares are as the DFT code divides it among the atoms, and another division would give other shares.", "zero_of_the_shifts": "The blank only adds HfO₂ to HfO₂, which should shift nothing, yet its vacuum step lies 0.26 ± 0.05 V from that of the stack with no layer, for an unknown cause. So the zero of these shifts is unsure by about that much, and those from the blank were mostly more negative than the measured ones.", "threshold_shift_of_all_cells_V": {"mean": -1.656, "standard_error": 0.107, "cells": 99, "mean_from_the_stack_with_no_layer": -1.392}, "r2SCAN": {"vacuum_step_hafnia_less_silica_eV": -0.363, "slab_gap_eV": 2.919, "highest_filled_state_shares": {"Si": 0.0, "O": 0.95, "Hf": 0.05, "Cs": 0.0, "Hg": 0.0}, "lowest_empty_state_shares": {"Si": 0.04, "O": 0.54, "Hf": 0.02, "Cs": 0.02, "Hg": 0.37}, "threshold_shift_V": -1.331, "largest_force_left_eV_per_angstrom": 0.658, "dopants": {"Cs": {"effective_coordination_number": 5.32, "oxygen_bond_angstrom": 3.117, "share_of_its_oxygens_on_Si": 0.6, "share_of_its_oxygens_on_Hf": 0.45}, "Hg": {"effective_coordination_number": 3.75, "oxygen_bond_angstrom": 2.41, "share_of_its_oxygens_on_Si": 0.83, "share_of_its_oxygens_on_Hf": 0.17}}, "Si_O_Si_bridges": 44, "oxygens_on_one_Si": 8, "O_O_bonds": 1}, "structure_from_the_learned_potentials": {"cell_angstrom": [10.5, 10.5, 30.0], "elements": "Si O O O O O Si O O O O O Si Si O Si O O O Si O O O Si O Si Si Si O O Si Si O Si Si Si O O O Si Si O Si O O Si O O O O O Si O Si O O O O Si O Si O Si O O O O O O O O O O O O O O O Hf Hf O O O O O Hf Hf Hf Hf O O O O O O O Hf O Hf Hf O Hf O Hf Hf O O O O O Hf O O O O O O Hf O O O Hf O O Hf Hf O Hf O O Hf O Hf Hf O Hf O O O O O O Hf Hf Cs O O O Hg Hg Cs O Hg O Hg O Cs Cs", "tags": "11011111001111111000010010000111011000100000100000101010101000101110011111122212122121211121221121222221222111211212211212111112221221221112221111111111111111", "positions_angstrom": [[10.172, 1.97, 11.855], [0.994, 5.638, 12.899], [5.498, 1.942, 7.905], [5.291, 7.908, 12.102], [7.642, 3.51, 11.11], [3.596, 7.704, 10.123], [2.469, 6.75, 9.522], [2.496, 2.716, 14.462], [8.62, 5.064, 6.805], [3.021, 6.167, 8.111], [3.643, 1.268, 12.589], [2.494, 3.55, 12.002], [4.899, 8.482, 10.659], [7.324, 2.337, 12.243], [3.689, 5.856, 12.623], [10.475, 10.342, 17.606], [6.217, 5.626, 11.529], [2.45, 4.68, 5.902], [6.457, 4.384, 8.134], [3.416, 8.642, 6.366], [3.221, 0.674, 7.545], [8.055, 5.705, 9.498], [1.993, 8.897, 7.162], [6.089, 3.212, 7.083], [8.87, 5.704, 12.031], [8.752, 9.887, 7.427], [2.376, 6.126, 6.596], [6.188, 8.374, 7.917], [5.011, 3.895, 6.079], [3.898, 1.784, 10.028], [2.34, 5.149, 12.066], [4.586, 1.032, 11.298], [9.232, 0.253, 6.128], [7.683, 5.136, 11.016], [9.979, 4.927, 12.986], [0.744, 7.982, 7.689], [3.233, 3.182, 7.898], [9.786, 8.64, 7.6], [1.094, 7.59, 9.222], [7.53, 5.58, 7.921], [8.826, 3.444, 6.706], [0.48, 1.343, 7.745], [0.002, 1.269, 6.186], [3.533, 9.895, 5.336], [2.1, 5.576, 10.526], [3.462, 3.5, 6.298], [7.404, 2.807, 6.235], [4.726, 8.61, 7.299], [8.807, 0.345, 8.746], [3.287, 2.171, 5.392], [5.811, 6.334, 14.171], [3.953, 1.818, 8.447], [0.999, 1.366, 12.605], [2.821, 0.724, 5.939], [9.507, 4.85, 14.516], [9.991, 2.781, 5.779], [6.111, 1.436, 11.569], [9.069, 2.975, 8.248], [5.298, 6.355, 12.698], [6.768, 6.92, 7.499], [9.789, 1.638, 8.805], [0.836, 6.633, 6.758], [2.374, 2.242, 12.956], [7.237, 9.408, 7.253], [4.472, 9.995, 10.887], [10.411, 1.808, 10.26], [10.199, 3.515, 12.264], [3.229, 7.18, 5.685], [1.272, 0.677, 5.425], [7.301, 8.703, 17.11], [6.97, 2.797, 13.703], [6.08, 8.448, 9.532], [1.234, 3.7, 19.011], [8.942, 5.377, 21.071], [8.901, 1.771, 20.792], [10.066, 5.366, 24.615], [2.009, 5.372, 24.654], [7.577, 3.624, 22.846], [2.508, 1.986, 19.152], [0.86, 0.116, 24.235], [6.173, 1.927, 20.622], [10.103, 3.616, 22.658], [2.01, 8.866, 24.654], [9.21, 10.188, 18.674], [4.81, 5.378, 24.596], [10.338, 0.194, 20.517], [3.441, 8.871, 23.12], [10.352, 3.587, 20.517], [2.372, 5.34, 19.529], [0.986, 9.012, 20.338], [4.812, 1.877, 24.598], [3.735, 3.774, 19.086], [10.102, 7.118, 22.658], [4.851, 7.123, 22.638], [1.238, 6.91, 18.947], [6.206, 8.86, 20.628], [8.694, 5.374, 23.142], [6.567, 0.179, 18.955], [8.693, 1.874, 23.142], [0.861, 7.119, 24.237], [7.579, 7.126, 22.847], [6.102, 0.126, 24.23], [4.81, 8.875, 24.594], [2.463, 8.643, 18.753], [0.862, 3.618, 24.237], [2.322, 0.118, 22.836], [4.85, 3.621, 22.641], [0.988, 1.87, 20.848], [3.355, 8.581, 16.877], [0.927, 5.378, 20.933], [6.103, 3.625, 24.229], [8.952, 7.072, 19.078], [3.716, 8.778, 20.979], [7.25, 5.376, 24.659], [3.709, 1.903, 20.948], [2.325, 3.621, 22.839], [10.066, 8.874, 24.614], [5.047, 0.106, 20.443], [6.225, 5.373, 20.931], [2.012, 1.867, 24.654], [3.524, 0.024, 19.094], [6.103, 7.126, 24.226], [6.444, 6.971, 18.976], [6.442, 3.8, 18.922], [5.051, 7.139, 20.529], [7.632, 8.785, 19.121], [3.723, 6.95, 18.994], [3.442, 1.87, 23.122], [7.253, 1.877, 24.664], [7.575, 0.127, 22.848], [7.679, 5.397, 19.506], [7.25, 8.877, 24.66], [3.441, 5.373, 23.122], [5.1, 3.641, 20.537], [2.322, 7.121, 22.835], [8.693, 8.876, 23.14], [8.971, 8.926, 20.987], [0.898, 9.052, 17.407], [3.685, 5.398, 21.074], [4.85, 0.124, 22.641], [10.07, 1.868, 24.611], [10.101, 0.114, 22.655], [10.375, 7.218, 20.479], [7.565, 2.065, 19.03], [5.293, 1.132, 15.561], [0.816, 0.801, 18.657], [7.64, 2.174, 17.017], [8.708, 1.376, 12.223], [1.338, 1.701, 15.945], [9.621, 8.787, 11.253], [2.014, 8.465, 14.429], [2.99, 2.069, 17.228], [5.324, 8.499, 16.985], [8.948, 3.736, 19.069], [8.479, 3.347, 15.609], [10.11, 0.565, 16.208], [8.242, 7.797, 14.658], [4.59, 4.732, 16.282]]}, "structure_after_r2SCAN": {"cell_angstrom": [10.5, 10.5, 30.0], "elements": "Si O O O O O Si O O O O O Si Si O Si O O O Si O O O Si O Si Si Si O O Si Si O Si Si Si O O O Si Si O Si O O Si O O O O O Si O Si O O O O Si O Si O Si O O O O O O O O O O O O O O O Hf Hf O O O O O Hf Hf Hf Hf O O O O O O O Hf O Hf Hf O Hf O Hf Hf O O O O O Hf O O O O O O Hf O O O Hf O O Hf Hf O Hf O O Hf O Hf Hf O Hf O O O O O O Hf Hf Cs O O O Hg Hg Cs O Hg O Hg O Cs Cs", "tags": "11011111001111111000010010000111011000100000100000101010101000101110011111122212122121211121221121222221222111211212211212111112221221221112221111111111111111", "positions_angstrom": [[10.225, 2.004, 11.82], [1.101, 5.67, 12.88], [5.498, 1.942, 7.905], [5.316, 7.886, 12.076], [7.758, 3.514, 10.964], [3.625, 7.732, 10.101], [2.495, 6.764, 9.514], [2.517, 2.514, 14.507], [8.62, 5.064, 6.805], [3.021, 6.167, 8.111], [3.707, 1.269, 12.556], [2.581, 3.551, 12.081], [4.935, 8.49, 10.647], [7.374, 2.396, 12.115], [3.819, 5.809, 12.653], [9.728, 10.795, 17.194], [6.33, 5.614, 11.554], [2.45, 4.68, 5.902], [6.457, 4.384, 8.134], [3.416, 8.642, 6.366], [3.221, 0.674, 7.545], [8.088, 5.741, 9.474], [1.993, 8.897, 7.162], [6.089, 3.212, 7.083], [8.982, 5.678, 11.982], [8.752, 9.887, 7.427], [2.376, 6.126, 6.596], [6.188, 8.374, 7.917], [5.011, 3.895, 6.079], [3.927, 1.792, 10.032], [2.454, 5.158, 12.078], [4.658, 1.026, 11.256], [9.232, 0.253, 6.128], [7.778, 5.146, 10.979], [10.086, 4.956, 12.958], [0.744, 7.982, 7.689], [3.233, 3.182, 7.898], [9.786, 8.64, 7.6], [1.11, 7.58, 9.226], [7.53, 5.58, 7.921], [8.826, 3.444, 6.706], [0.48, 1.343, 7.745], [0.002, 1.269, 6.186], [3.533, 9.895, 5.336], [2.224, 5.573, 10.54], [3.462, 3.5, 6.298], [7.404, 2.807, 6.235], [4.726, 8.61, 7.299], [8.807, 0.345, 8.746], [3.287, 2.171, 5.392], [5.925, 6.399, 14.193], [3.953, 1.818, 8.447], [1.053, 1.329, 12.549], [2.821, 0.724, 5.939], [9.665, 4.868, 14.496], [9.991, 2.781, 5.779], [6.182, 1.424, 11.49], [9.069, 2.975, 8.248], [5.428, 6.358, 12.717], [6.768, 6.92, 7.499], [9.789, 1.638, 8.805], [0.836, 6.633, 6.758], [2.427, 2.196, 12.923], [7.237, 9.408, 7.253], [4.456, 9.986, 10.91], [10.459, 1.834, 10.239], [10.344, 3.521, 12.286], [3.229, 7.18, 5.685], [1.272, 0.677, 5.425], [6.486, 9.067, 16.676], [6.974, 2.974, 13.513], [6.116, 8.489, 9.532], [0.442, 4.004, 18.545], [8.199, 5.795, 20.604], [8.169, 2.155, 20.308], [9.297, 5.756, 24.155], [1.24, 5.762, 24.194], [6.808, 4.014, 22.386], [1.666, 2.375, 18.934], [0.092, 0.506, 23.775], [5.412, 2.339, 20.247], [9.334, 4.006, 22.198], [1.241, 9.256, 24.195], [8.431, 10.587, 18.185], [4.042, 5.768, 24.136], [9.553, 0.508, 20.094], [2.672, 9.261, 22.66], [9.559, 3.991, 20.086], [1.596, 5.689, 19.027], [0.223, 9.345, 19.795], [4.043, 2.267, 24.138], [2.919, 4.067, 18.606], [9.334, 7.508, 22.198], [4.083, 7.513, 22.178], [0.395, 7.216, 18.367], [5.468, 9.24, 20.21], [7.925, 5.764, 22.682], [5.812, 0.593, 18.543], [7.924, 2.264, 22.682], [0.092, 7.509, 23.777], [6.81, 7.516, 22.387], [5.333, 0.516, 23.77], [4.042, 9.265, 24.134], [1.596, 8.873, 18.144], [0.094, 4.008, 23.777], [1.554, 0.508, 22.377], [4.082, 4.011, 22.182], [0.236, 2.244, 20.479], [2.539, 8.701, 16.314], [0.173, 5.76, 20.424], [5.334, 4.015, 23.77], [8.159, 7.459, 18.601], [2.971, 9.262, 20.406], [6.482, 5.766, 24.199], [2.95, 2.204, 20.494], [1.556, 4.011, 22.38], [9.297, 9.264, 24.154], [4.382, 0.492, 20.045], [5.449, 5.775, 20.5], [1.244, 2.257, 24.194], [2.717, 0.38, 18.444], [5.334, 7.516, 23.767], [5.628, 7.363, 18.532], [5.658, 4.198, 18.503], [4.257, 7.537, 20.077], [6.836, 9.174, 18.645], [2.908, 7.291, 18.546], [2.674, 2.26, 22.663], [6.485, 2.267, 24.204], [6.806, 0.517, 22.388], [6.884, 5.803, 19.091], [6.482, 9.267, 24.2], [2.672, 5.763, 22.662], [4.326, 4.054, 20.088], [1.554, 7.511, 22.375], [7.924, 9.266, 22.681], [8.232, 9.322, 20.5], [0.069, 9.477, 16.874], [2.915, 5.756, 20.576], [4.081, 0.514, 22.181], [9.302, 2.258, 24.151], [9.332, 0.504, 22.195], [9.584, 7.577, 20.014], [6.814, 2.472, 18.664], [5.418, 1.074, 15.041], [0.082, 1.168, 18.282], [7.025, 2.6, 16.696], [8.759, 1.444, 12.198], [0.819, 1.905, 15.436], [9.283, 8.806, 11.419], [2.045, 8.875, 13.499], [2.707, 1.357, 17.3], [4.523, 8.777, 16.504], [8.174, 4.174, 18.648], [8.227, 3.661, 15.467], [9.508, 1.152, 15.835], [8.439, 7.658, 15.217], [4.388, 4.752, 15.903]]}, "run_times": ["melt and quench of 2 cells with the learned potential PET-MAD, 64 runs (158 atoms): 2,548 to 8,130 s each on 4 vCPUs (AMD EPYC, Intel Xeon).", "r²SCAN relaxation, 119 runs (158 atoms): 164 to 1,508 s each on 16 vCPUs (AMD EPYC, Intel Xeon).", "HSE06 single point, 3 runs (158 atoms): 474 to 675 s each on 16 vCPUs (AMD EPYC)."]}